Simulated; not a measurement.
{"formula": "Zr2TiGa", "space_group": "P4/mmm", "property": "electric field gradients and quadrupole couplings", "method": {"name": "r²SCAN", "program": "dft", "known_error": "In our tests on 74 crystals, none a known magnet or with a U, 83 quadrupole couplings lay typically 10% from the measured ones, but small ones can be far off, and in four salts with nearly degenerate d orbitals Fe's Mössbauer splittings were mostly 1.6 to 3 times too large."}, "notes": ["The gradients are for atoms at rest. Vzz is the tensor's principal value of largest size. A coupling is the size of eQVzz/h, for the isotope's tabulated quadrupole moment Q (Stone, IAEA, INDC(NDS)-0833, 2021).", "The gradients are those of the magnetic state, whose order, uneven filling of the orbitals or slight distortion can give a site a gradient or an asymmetry that the structure's symmetry forbids. Where it makes a site's atoms differ, the largest is given. An NQR line leaves out the hyperfine field of that order, which would split it."], "caution": "Some of these results are doubtful; see the notes after them.", "structure": {"cell": {"a": 4.5, "c": 3.863}, "sites": [["Zr", "2e", 0, 0.5, 0.5], ["Ti", "1a", 0, 0, 0], ["Ga", "1c", 0.5, 0.5, 0]], "relaxed_in": "r²SCAN", "starting_structure": "a calculated one from the Alexandria database"}, "values": {"sites": {"Zr": {"Vzz_1e21_V_per_m2": 0.79, "asymmetry": 0.04, "isotope": "91Zr", "quadrupole_coupling_size_MHz": 3.36, "highest_NQR_line_MHz": 1.01}, "Ti": {"Vzz_1e21_V_per_m2": -0.05, "asymmetry": 0.0, "isotope": "49Ti", "quadrupole_coupling_size_MHz": 0.29, "highest_NQR_line_MHz": 0.062}, "Ga": {"Vzz_1e21_V_per_m2": -1.17, "asymmetry": 0.0, "Vzz_axis": "along c", "isotope": "69Ga", "quadrupole_coupling_size_MHz": 4.82, "highest_NQR_line_MHz": 2.41}}}, "ground_state": {"method": "r²SCAN", "program": "dft", "energy_above_hull_meV_per_atom": 66, "magnetic_order": "antiferromagnetic"}, "notes_on_the_results": {"notes": ["By Löwdin's projections, Ga's p orbital along the axis of Vzz holds 0.88 electrons, and the two across it 0.94 each on average. These counts move charge from anions to cations, so they compare only between sites with like neighbours, and to about 0.03 electron. In our tests an imbalance of under 0.2 electron followed the gradient poorly.", "At Zr and Ti, a coarser mesh of k-points may change the gradient by up to a quarter, or by 0.04 × 10²¹ V/m² where it is small.", "The remaining notes are on the crystal's structure and ground state.", "Only some starts reach its moments, and DFT often gives such a metal moments that the real one lacks, so this one's may not be real."]}, "run_times": {"this_property": ["r²SCAN single point with electric field gradients, 2 runs (8 atoms, spin-polarised): 22 s (1,210 k-points) and 32 s (2,592 k-points) on 16 vCPUs (AMD EPYC).", "r²SCAN single point (8 atoms, 576 k-points, spin-polarised): 43 s on 4 vCPUs (AMD EPYC).", "Together these used 17 vCPU-minutes."]}}